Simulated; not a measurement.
{"material": "amorphous Ti₅₁Al₃₁Zr₁₈ oxide", "nominal_atomic_percent": {"Al": 10.9, "O": 64.85, "Ti": 17.93, "Zr": 6.33}, "how_its_cells_were_made": "The learned potential PET-MAD-S 1.6 cooled 6 melts of about 99 atoms (starting temperature 3000 to 3500 K) at 66 to 77 K/ps, with its pressure corrected to DFT's, to 45% of their starting temperature, and then to 300 K in a few ps. VASP, in r²SCAN+rVV10 without spin, then relaxed each glass's atoms and volume at 0 K. Springs kept the hot anions from pairing. So fast a quench leaves more disorder than a real glass has, and the composition may really crystallise or unmix.", "cell": "Number 5 of 6. One cell's values scatter about the glass's.", "atoms_in_the_cell": {"Al": 10, "O": 63, "Ti": 18, "Zr": 6}, "structure": {"method": "A learned potential's quench, last relaxed in r²SCAN+rVV10 by our DFT code.", "cubic_cell_side_angstrom": 10.318, "positions_angstrom": {"Al": [[8.7, 1.62, 2.68], [9.0, 5.21, 9.94], [7.6, 7.46, 1.17], [9.23, 8.27, 8.95], [10.22, 2.12, 5.59], [7.91, 2.27, 10.19], [5.4, 0.89, 3.11], [6.53, 6.7, 8.72], [9.57, 3.51, 7.83], [4.39, 4.31, 8.43]], "O": [[8.56, 8.36, 5.18], [6.4, 6.6, 6.94], [4.68, 0.85, 9.99], [0.84, 7.38, 1.51], [3.2, 3.59, 4.34], [9.23, 1.64, 0.88], [8.9, 7.54, 2.67], [8.37, 4.41, 6.82], [0.96, 9.84, 0.78], [10.3, 4.8, 0.86], [6.38, 7.91, 10.08], [10.06, 6.54, 6.45], [4.71, 4.51, 6.65], [3.96, 6.36, 3.89], [8.89, 8.48, 0.37], [6.57, 2.93, 0.79], [4.93, 9.88, 2.01], [4.35, 2.25, 2.2], [9.64, 1.66, 4.1], [0.72, 7.88, 8.77], [8.28, 5.69, 4.42], [8.19, 8.91, 7.69], [6.35, 9.98, 4.18], [5.15, 5.71, 9.28], [3.06, 8.88, 9.67], [2.75, 4.88, 1.92], [4.69, 1.28, 4.71], [8.46, 3.63, 9.29], [1.38, 1.18, 5.98], [0.51, 9.16, 3.69], [0.71, 6.43, 3.9], [1.71, 2.35, 0.95], [6.46, 7.85, 2.54], [5.16, 8.17, 5.15], [2.02, 0.72, 8.58], [5.48, 2.95, 8.77], [2.56, 4.14, 8.11], [0.11, 5.03, 8.7], [2.36, 6.07, 9.82], [0.58, 2.62, 8.94], [7.19, 0.99, 9.17], [9.71, 0.07, 8.97], [6.9, 1.76, 2.87], [3.11, 8.99, 3.58], [8.46, 3.62, 2.68], [3.86, 2.02, 7.05], [0.95, 3.98, 3.33], [5.96, 3.74, 4.39], [5.5, 5.0, 1.86], [8.33, 6.57, 8.88], [2.05, 1.17, 3.4], [8.05, 5.77, 1.07], [3.21, 7.26, 7.41], [6.49, 0.76, 6.73], [3.97, 7.47, 1.32], [4.71, 9.72, 7.83], [0.61, 3.48, 6.54], [1.14, 8.77, 6.09], [3.74, 3.89, 10.23], [9.11, 1.81, 6.98], [2.39, 5.66, 5.71], [8.6, 10.04, 2.6], [3.33, 9.87, 5.88]], "Ti": [[4.19, 5.61, 0.9], [0.49, 0.99, 10.06], [1.79, 7.7, 0.04], [2.21, 5.3, 3.87], [1.92, 10.07, 4.54], [5.36, 1.22, 8.18], [5.18, 9.99, 5.76], [8.2, 0.38, 7.73], [7.69, 8.84, 3.65], [8.17, 5.99, 6.18], [1.99, 2.25, 7.43], [10.31, 7.82, 5.03], [4.55, 8.03, 3.2], [4.57, 3.07, 5.35], [10.1, 8.91, 1.88], [6.65, 3.66, 2.7], [2.33, 2.74, 2.66], [4.85, 2.52, 0.44]], "Zr": [[4.83, 9.14, 0.2], [2.56, 9.27, 7.65], [1.55, 4.12, 10.16], [9.52, 5.42, 2.72], [1.45, 5.96, 7.49], [4.41, 6.45, 5.98]]}}, "density": {"method": "The volume that VASP's r²SCAN+rVV10 gave after the learned potential's quench.", "known_error": "It was 4% from the measured density (root mean square) in 45 oxide glasses and dense films.", "g_per_cm3": 4.06}, "thermal_conductivity": {"method": "Calculated by the harmonic theory of Allen and Feldman, in r²SCAN+rVV10 without spin, by our plane-wave PAW DFT code. That relaxed the cell's atoms again at its volume, to 0.003 eV/Å, and found its force constants by perturbation theory, at 500 eV and Γ. They were interpolated to 4×4×4 wavevectors, with the long-ranged forces of the Born charges. A mode's diffusivity sums its couplings to the others by the heat flux, and we gave that sum's delta function a Gaussian's standard deviation of 1.3 meV, which is four spacings of the lower half of the modes. The modes have Bose–Einstein statistics, and the structure is frozen at every temperature. Anharmonicity, the long free paths of sound waves, any electrons' heat and a film's interfaces are left out.", "known_error": "It usually reads low, and it failed its check on films. For about 55 bulk oxide glasses at room temperature, it gave a median 0.8 of the measured value, and 0.65 to 1.1 for eight in ten. About a quarter of those were measured as diffusivities, which we multiplied by our own heat capacities. For 19 oxide and nitride films the median was 0.8 too, but that range was 0.5 to 1.6, and it predicted the changes between one laboratory's films no better than assuming none. In–Zn and In–Ga–Zn oxides read 0.45 to 0.75, and no oxide of Hf or Zr could be checked. Other temperatures are nearly unchecked, and the cold values can be much lower still, as Si₃N₄'s was at 100 K.", "at_300_k_w_per_m_k": 1.16, "along_x_y_and_z_at_300_k_w_per_m_k": [1.1, 1.18, 1.2], "by_temperature_w_per_m_k": {"100 K": 0.5, "150 K": 0.751, "200 K": 0.935, "250 K": 1.07, "300 K": 1.16, "400 K": 1.29, "500 K": 1.35, "600 K": 1.4}}, "dielectric_response": {"method": "Perturbation theory in r²SCAN+rVV10 by our DFT code, on a shifted 2×2×2 mesh, with the ions' part from the harmonic modes at Γ. One soft mode can dominate that part in a cell.", "known_error": "These weren't themselves checked against measurements. In 356 oxide cells both constants were a median 2% above those of a method in VASP, whose static constant erred by about 25% against measured oxides. That one was 1.6 to 1.8 times too high for five of nine films with much La or Zr, and only 0.4 to 0.6 of the four highest measured constants, those of Nb₂O₅, SrTa₂O₆, LaLuO₃ and a bismuth borate.", "electronic_dielectric_constant": 4.67, "static_dielectric_constant": 22.9, "mean_born_charges_e": {"Al": 3.1, "O": -2.41, "Ti": 4.96, "Zr": 5.31}}, "run_times": ["r²SCAN+rVV10 relaxation, perturbation theory with a field and Allen–Feldman sums in our DFT code (97 atoms): 429 s on 16 vCPUs (AMD EPYC)."]}